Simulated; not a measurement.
{"title": "SiHCl₃(g) → SiHCl₂* + Cl*, at the two atoms of one dimer (bare Si and bare Si) on otherwise H-covered Si₀.₅Ge₀.₅(001)-2×1, strained to the lattice of Si (−2.0%)", "sort": "dissociative adsorption", "process": "epitaxy on Si₀.₅Ge₀.₅ from the vapour, or its doping, pretreatment or contamination", "equation": "SiHCl₃(g) → SiHCl₂* + Cl*", "surface": "H-covered Si₀.₅Ge₀.₅(001)-2×1, strained to the lattice of Si (−2.0%): rows of dimers, eight to a cell. Each dangling bond bears H, except at the reacting site. The site is the two atoms of one dimer (Si and Si), which are bare. What it costs to uncover a site isn't counted. In the equation, * marks a group on the surface.", "molecules": ["trichlorosilane"], "series": [{"series": "dissociative adsorption, as the crystal changes (reaction: SiHCl₃(g) → SiHCl₂* + Cl*; face: (001)-2×1; cover of the other sites: H; strain: that of growth on Si; at the two atoms of one dimer (bare Si and bare Si))", "what_changes": "the crystal", "here": "Si₀.₅Ge₀.₅"}, {"series": "dissociative adsorption, as the reaction changes (crystal: Si₀.₅Ge₀.₅; face: (001)-2×1; cover of the other sites: H; strain: that of growth on Si; at the two atoms of one dimer (bare Si and bare Si))", "what_changes": "the reaction", "here": "SiHCl₃(g) → SiHCl₂* + Cl*"}, {"series": "dissociative adsorption, as the site's atoms change (reaction: SiHCl₃(g) → SiHCl₂* + Cl*; crystal: Si₀.₅Ge₀.₅; face: (001)-2×1; cover of the other sites: H; site: the two atoms of one dimer; strain: that of growth on Si)", "what_changes": "the site's atoms", "here": "at the two atoms of one dimer (bare Si and bare Si)"}, {"series": "dissociative adsorption, as the strain changes (reaction: SiHCl₃(g) → SiHCl₂* + Cl*; crystal: Si₀.₅Ge₀.₅; face: (001)-2×1; cover of the other sites: H; at the two atoms of one dimer (bare Si and bare Si))", "what_changes": "the strain", "here": "that of growth on Si"}], "method": {"slab": "The slab has 7 atomic layers, and was built, before its strain, at the weighted mean of the r²SCAN+rVV10 lattice constants of Si and Ge. Its atoms are in one fixed random arrangement, apart from the site's, and other arrangements would give other values. Its lowest two layers are held, as is the underside's ending of H. The top's reconstruction and cover were chosen, and weren't tested against others. For this record DFT relaxed all but the 64 held atoms of the slab's 158 (Ge₅₅Si₅₇H₄₆), in a periodic cell of 15.37 by 15.37 Å at 90° (2.36 nm²) that is 27.5 Å high.", "dft": "Plane-wave PAW DFT in our DFT code, with a cutoff of 510 eV (around which the plane waves fade out), the single k-point (0.25, 0.25), Gaussian smearing of 0.02 eV and a dipole correction. Each gas is one molecule in a box, at the same cutoff. Structures were converged on r²SCAN+rVV10's own forces, to 0.03 eV/Å unless a doubt says otherwise, by our optimiser, in which a learned potential only chooses the next point. Each energy is then a single point with a search for lower electronic states, magnetic ones included. The values in HSE06-D3(BJ), rev-vdW-DF2, RPBE and ωB97M-V are such single points on r²SCAN+rVV10's structures, and not those methods' own minima or saddles. RPBE has no dispersion term, so can put a state that dispersion binds, as it does a large adsorbed molecule, far too high.", "search": "Paths were searched with the potential PET-MAD (PET-MAD-S 1.6, learned from r²SCAN without spin), with D3(BJ) added. From 2 choices of reacting atoms it relaxed 112 poses with the bonds half made, tried to climb from 16 of them to saddles, and drove the bonds from 10 other starts, and found 10 paths, repeats included. 3 of the lowest paths were then tried in DFT. The record gives one that runs downhill from the gas if there is one, and otherwise the lowest, preferring those without side reactions. Each saddle has a negative curvature in DFT, and was followed down on both sides. A lower path, or another reaction altogether, may exist. Any barrier between the gas and the path's start wasn't searched for in DFT.", "zero_point_terms": "They are harmonic, from the vibrations of 11 atoms at and around the reacting bonds, with all the others held. Each is for r²SCAN+rVV10's own states, and needn't suit a method whose value is between others.", "warnings": "The optimiser's points go through the program's interface for dynamics, which can warn of a trajectory's energy whenever the search jumps to an unrelated structure. A real change of electronic state at a given structure shows against its single point, and is then listed as a doubt."}, "known_errors": ["This sort of step missed our check against measurements. Against 3 measured activation energies of hydrides' and HCl's sticking on Si(001) and Ge(001), with zero-point terms added and the lowest of our mechanisms for each, r²SCAN+rVV10 was off by 0.33 eV on average (98% of their mean size), and too low in each. On the same structures the error was 0.26 eV (77%) in HSE06-D3(BJ), 0.21 eV (62%) in rev-vdW-DF2, 0.19 eV (57%) in RPBE. An apparent activation energy of sticking is only a rough measure of the saddle's energy from the gas.", "In 94 random steps of this kind, a second search with two to four times the tries found a path more than 0.1 eV lower, or one with no barrier, in 6, where barriers averaged 1.0 eV. Six slower ones hadn't ended, and neither search can find a mechanism that wasn't among its routes.", "On our structures, mostly of non-metals, VASP's single points repeated 133 of r²SCAN+rVV10's barriers to 0.008 eV on average (1% of their mean size), and 159 reaction energies to 0.012 eV (1%). A finer k-mesh moved such values by under 0.01 eV on average (under 1%), and by 0.17 eV at most.", "Energies are electronic ones, extrapolated to no smearing, with no zero-point, thermal or entropy terms and no spin–orbit coupling. They hold for this slab and coverage, and the slab's size wasn't varied for this case."], "reacting_bonds": {"site_and_mechanism": "SiHCl₂ goes to a surface Si atom and Cl to the other", "bonds_to_form": ["Si159–Si11", "Cl160–Si12"], "bonds_to_break": ["Si159–Cl160"]}, "outcome": "One saddle was found on the path.", "values": [{"quantity": "barrier", "definition": "The energy of the saddle less that of the adsorbed complex. The path itself starts 0.05 eV above the latter, and no barrier between those two was calculated.", "eV": {"r²SCAN+rVV10": 0.25, "HSE06-D3(BJ)": 0.24, "rev-vdW-DF2": 0.28, "RPBE": 0.2, "ωB97M-V": 0.28}, "agreement": "The slab's 4 methods with dispersion span 0.04 eV, or 16% of r²SCAN+rVV10's value.", "zero_point_term_to_add_eV": {"r²SCAN+rVV10": -0.01}}, {"quantity": "saddle's energy from the gas", "definition": "The energy of the saddle less that of the reactants apart. It's negative where the saddle lies below the gas's level.", "eV": {"r²SCAN+rVV10": -0.15, "HSE06-D3(BJ)": -0.36, "rev-vdW-DF2": -0.12, "RPBE": 0.49, "ωB97M-V": -0.25}, "agreement": "The slab's 4 methods with dispersion agree on the sign, and span 0.24 eV, or 160% of r²SCAN+rVV10's value. RPBE, without dispersion, has the opposite sign to r²SCAN+rVV10.", "zero_point_term_to_add_eV": {"r²SCAN+rVV10": 0.0}}, {"quantity": "reverse barrier", "definition": "The energy of the saddle less that of the path's end.", "eV": {"r²SCAN+rVV10": 2.27, "HSE06-D3(BJ)": 2.28, "rev-vdW-DF2": 2.08, "RPBE": 1.88, "ωB97M-V": 2.33}, "agreement": "The slab's 4 methods with dispersion span 0.25 eV, or 11% of r²SCAN+rVV10's value.", "zero_point_term_to_add_eV": {"r²SCAN+rVV10": -0.03}}, {"quantity": "largest rise", "definition": "Each method's own largest rise from one state to a later one, between the reactants and the products, among the states that it calculated. In r²SCAN+rVV10 it's from the adsorbed complex to the saddle.", "eV": {"r²SCAN+rVV10": 0.25, "HSE06-D3(BJ)": 0.24, "rev-vdW-DF2": 0.28, "RPBE": 0.49, "ωB97M-V": 0.28}, "agreement": "The slab's 4 methods with dispersion span 0.04 eV, or 16% of r²SCAN+rVV10's value.", "zero_point_term_to_add_eV": {"r²SCAN+rVV10": -0.01}}, {"quantity": "adsorption energy", "definition": "The energy of the adsorbed complex less that of the reactants apart. It's negative where the gas binds, before it reacts. Only places near the reacting sites were searched.", "eV": {"r²SCAN+rVV10": -0.41, "HSE06-D3(BJ)": -0.6, "rev-vdW-DF2": -0.4, "RPBE": 0.29, "ωB97M-V": -0.53}, "agreement": "The slab's 4 methods with dispersion agree on the sign, and span 0.20 eV, or 49% of r²SCAN+rVV10's value. RPBE, without dispersion, has the opposite sign to r²SCAN+rVV10.", "zero_point_term_to_add_eV": {"r²SCAN+rVV10": 0.01}}, {"quantity": "reaction energy", "definition": "The energy of the path's end less that of the reactants apart. It's negative where the step releases energy. The product is the minimum in which this path ends, and may not be the lowest.", "eV": {"r²SCAN+rVV10": -2.42, "HSE06-D3(BJ)": -2.64, "rev-vdW-DF2": -2.2, "RPBE": -1.4, "ωB97M-V": -2.58}, "agreement": "The slab's 4 methods with dispersion agree on the sign, and span 0.44 eV, or 18% of r²SCAN+rVV10's value. RPBE, without dispersion, has the same sign as r²SCAN+rVV10.", "zero_point_term_to_add_eV": {"r²SCAN+rVV10": 0.03}}], "rate_constants": {"about": "log₁₀ of rates in s⁻¹ over one saddle at one site, by harmonic transition-state theory. Each takes its method's energies, and r²SCAN+rVV10's quantum vibrations of the atoms that the zero-point terms cover, with those under 50 cm⁻¹ raised to that. The spread is that of the methods with dispersion. It isn't the whole error, since tunnelling, other paths, anharmonic motion and the other atoms' entropy are left out. None is given where a barrier is too low for the theory, or from a molecule that the method binds by under 3kT. They haven't been checked against measurements, and aren't rates of growth or etching.", "tables": [{"of": "From the gas over the saddle. It's for a free site and an ideal gas at 1 Torr, and holds while adsorbed molecules mostly desorb again. None is given where they would mostly fill the site.", "rates": [{"celsius": 400, "log10_per_second": {"r²SCAN+rVV10": 1.7, "HSE06-D3(BJ)": 3.2, "rev-vdW-DF2": 1.4, "RPBE": -3.1, "ωB97M-V": 2.4}, "spread_in_decades": 1.8}, {"celsius": 600, "log10_per_second": {"r²SCAN+rVV10": 1.6, "HSE06-D3(BJ)": 2.8, "rev-vdW-DF2": 1.4, "RPBE": -2.1, "ωB97M-V": 2.2}, "spread_in_decades": 1.4}, {"celsius": 800, "log10_per_second": {"r²SCAN+rVV10": 1.6, "HSE06-D3(BJ)": 2.6, "rev-vdW-DF2": 1.5, "RPBE": -1.4, "ωB97M-V": 2.1}, "spread_in_decades": 1.1}, {"celsius": 1000, "log10_per_second": {"r²SCAN+rVV10": 1.6, "HSE06-D3(BJ)": 2.5, "rev-vdW-DF2": 1.5, "RPBE": -0.9, "ωB97M-V": 2.0}, "spread_in_decades": 1.0}]}, {"of": "From the adsorbed complex over the saddle. The molecule can desorb instead, so this doesn't rank gases by how readily they react.", "rates": [{"celsius": 400, "log10_per_second": {"r²SCAN+rVV10": 9.9, "HSE06-D3(BJ)": 10.0, "rev-vdW-DF2": 9.7, "RPBE": null, "ωB97M-V": 9.7}, "spread_in_decades": 0.3}, {"celsius": 600, "log10_per_second": {"r²SCAN+rVV10": 10.3, "HSE06-D3(BJ)": 10.4, "rev-vdW-DF2": 10.2, "RPBE": null, "ωB97M-V": 10.2}, "spread_in_decades": 0.2}, {"celsius": 800, "log10_per_second": {"r²SCAN+rVV10": 10.6, "HSE06-D3(BJ)": 10.7, "rev-vdW-DF2": 10.5, "RPBE": null, "ωB97M-V": 10.5}, "spread_in_decades": 0.2}, {"celsius": 1000, "log10_per_second": {"r²SCAN+rVV10": 10.8, "HSE06-D3(BJ)": 10.9, "rev-vdW-DF2": 10.7, "RPBE": null, "ωB97M-V": 10.7}, "spread_in_decades": 0.2}]}, {"of": "Backwards from the path's end over the saddle.", "rates": [{"celsius": 400, "log10_per_second": {"r²SCAN+rVV10": -4.2, "HSE06-D3(BJ)": -4.3, "rev-vdW-DF2": -2.8, "RPBE": -1.3, "ωB97M-V": -4.7}, "spread_in_decades": 1.9}, {"celsius": 600, "log10_per_second": {"r²SCAN+rVV10": -0.3, "HSE06-D3(BJ)": -0.4, "rev-vdW-DF2": 0.7, "RPBE": 1.9, "ωB97M-V": -0.7}, "spread_in_decades": 1.4}, {"celsius": 800, "log10_per_second": {"r²SCAN+rVV10": 2.1, "HSE06-D3(BJ)": 2.0, "rev-vdW-DF2": 3.0, "RPBE": 3.9, "ωB97M-V": 1.8}, "spread_in_decades": 1.2}, {"celsius": 1000, "log10_per_second": {"r²SCAN+rVV10": 3.8, "HSE06-D3(BJ)": 3.7, "rev-vdW-DF2": 4.5, "RPBE": 5.3, "ωB97M-V": 3.5}, "spread_in_decades": 1.0}]}]}, "notes": ["HSE06-D3(BJ)'s values are less sure, since the program warned of the adsorbed complex (dispersion reference change)."], "states": {"about": "All of these are r²SCAN+rVV10's, unless a key names another method. An atom's number is its place in the cell, and a bonded neighbour is any atom within about 1.3 times the sum of the covalent radii, which at a saddle can be a mere contact. Energies count from the surface before the step, with any arriving gas far away. An imaginary wavenumber is from DFT's curvature along a direction that the optimiser's model gave, so its size is a lower limit. Stiff vibrations are the harmonic ones above 1300 cm⁻¹, of the atoms around the reacting bonds alone. Bader's charges are left out where their basins were doubtful, and on a slab with covalent bonds between like atoms, where their signs can mislead. Löwdin's are on another scale, and are too positive by the electrons that their orbitals miss, as their mean shows. A slab's gap and edges are those of the whole thin slab at its k-points, surface states and underside included, so they aren't the material's own. Those points omit Γ, so they can overstate even the slab's gap, and serve only to compare states. Where a molecule has no bound empty level, its LUMO is a state of its box. The dipole is the whole cell's, and is positive where its positive end is on top.", "in_order": [{"state": "the surface before the step", "is": "a minimum", "bonded_neighbours_Å": {"Si11": "Si12 2.31, Si27 2.37, Ge23 2.42", "Si12": "Si11 2.31, Ge24 2.34, Ge28 2.35"}, "loewdin_charges_e": {"Si11": -0.12, "Si12": 0.27, "mean of all atoms": 0.03}, "gap_eV": {"r²SCAN+rVV10": 1.24, "HSE06-D3(BJ)": 1.64}, "band_edges_from_the_vacuum_eV": {"r²SCAN+rVV10": {"highest_filled": -5.06, "lowest_empty": -3.81}, "HSE06-D3(BJ)": {"highest_filled": -5.25, "lowest_empty": -3.61}}, "dipole_e_Å": 0.16}, {"state": "the arriving gas", "is": "a molecule of SiHCl₃", "lengths_Å": {"Si159–Cl160": 2.03}, "stiff_vibrations_per_cm": [2303], "bonded_neighbours_Å": {"Si159": "H163 1.47, Cl162 2.03, Cl160 2.03, Cl161 2.03", "Cl160": "Si159 2.03"}, "loewdin_charges_e": {"Si159": 1.09, "Cl160": -0.22, "mean of all atoms": 0.07}, "homo_lumo_gap_eV": {"r²SCAN+rVV10": 7.45, "HSE06-D3(BJ)": 8.21}}, {"state": "the adsorbed complex", "is": "a minimum off the path, the lowest that was found with the gas whole, which may lie at another site", "energy_eV": -0.41, "lengths_Å": {"Si159–Cl160": 2.03, "Cl161–Si12": 3.5, "Cl161–Ge28": 3.82}, "stiff_vibrations_per_cm": [2282], "bonded_neighbours_Å": {"Si12": "Si11 2.32, Ge24 2.35, Ge28 2.35", "Ge28": "Si12 2.35, Si44 2.39, Si43 2.41, Ge16 2.42", "Si159": "H163 1.47, Cl162 2.03, Cl160 2.03, Cl161 2.04", "Cl160": "Si159 2.03", "Cl161": "Si159 2.04"}, "loewdin_charges_e": {"Si12": 0.27, "Ge28": -0.09, "Si159": 1.06, "Cl160": -0.2, "Cl161": -0.2, "mean of all atoms": 0.03}, "gap_eV": {"r²SCAN+rVV10": 1.29, "HSE06-D3(BJ)": 1.69}, "dipole_e_Å": 0.13}, {"state": "the path's start", "is": "a minimum", "energy_eV": -0.36, "lengths_Å": {"Si159–Si11": 3.99, "Cl160–Si12": 3.11, "Si159–Cl160": 2.05}}, {"state": "the saddle", "is": "a saddle", "energy_eV": -0.15, "lengths_Å": {"Si159–Si11": 3.06, "Cl160–Si12": 2.42, "Si159–Cl160": 2.16}, "angles_deg": {"Cl160–Si159–Si11": 82, "Si159–Cl160–Si12": 101}, "imaginary_wavenumber_per_cm": 99, "stiff_vibrations_per_cm": [2296], "bonded_neighbours_Å": {"Si11": "Si12 2.35, Si27 2.36, Ge23 2.41", "Si12": "Si11 2.35, Ge24 2.35, Ge28 2.36, Cl160 2.42", "Si159": "H163 1.46, Cl162 2.03, Cl161 2.07, Cl160 2.16", "Cl160": "Si159 2.16, Si12 2.42"}, "loewdin_charges_e": {"Si11": -0.19, "Si12": 0.32, "Si159": 0.99, "Cl160": -0.08, "mean of all atoms": 0.03}, "gap_eV": {"r²SCAN+rVV10": 1.78, "HSE06-D3(BJ)": 2.2}, "dipole_e_Å": 0.14}, {"state": "the path's end", "is": "a minimum", "energy_eV": -2.42, "lengths_Å": {"Si159–Si11": 2.34, "Cl160–Si12": 2.08, "Si159–Cl160": 4.19}, "stiff_vibrations_per_cm": [2226], "bonded_neighbours_Å": {"Si11": "Si159 2.34, Si27 2.35, Si12 2.40, Ge23 2.40", "Si12": "Cl160 2.08, Ge24 2.36, Ge28 2.37, Si11 2.40", "Si159": "H163 1.48, Cl161 2.05, Cl162 2.06, Si11 2.34", "Cl160": "Si12 2.08"}, "loewdin_charges_e": {"Si11": -0.02, "Si12": 0.42, "Si159": 0.8, "Cl160": -0.23, "mean of all atoms": 0.03}, "gap_eV": {"r²SCAN+rVV10": 1.86, "HSE06-D3(BJ)": 2.29}, "dipole_e_Å": 0.01}]}, "structures": {"about": "Positions in Å of the reacting groups and the atoms that hold them, with the vacuum along +z. The slab is periodic in its plane, so two bonded atoms may be printed a cell apart. The minima and saddles are r²SCAN+rVV10's.", "the path's start": "Si11 8.26 7.78 15.60; Si12 10.48 7.70 14.89; Ge23 7.81 5.87 14.17; Ge24 11.48 5.73 14.11; Si27 7.87 9.56 14.08; Ge28 11.46 9.63 13.97; Si159 10.56 7.83 18.86; Cl160 12.12 7.87 17.52; Cl161 11.33 7.47 20.70; Cl162 9.63 9.63 18.84; H163 9.64 6.75 18.47", "the saddle": "Si11 8.31 7.77 15.54; Si12 10.60 7.71 15.00; Ge23 7.80 5.86 14.17; Ge24 11.48 5.73 14.09; Si27 7.85 9.57 14.08; Ge28 11.46 9.64 13.96; Si159 9.48 7.45 18.35; Cl160 11.33 7.81 17.30; Cl161 10.36 6.97 20.16; Cl162 8.46 9.15 18.78; H163 8.84 6.18 17.98", "the path's end": "Si11 8.49 7.78 15.32; Si12 10.89 7.71 15.26; Ge23 7.80 5.80 14.15; Ge24 11.47 5.75 14.07; Si27 7.86 9.64 14.04; Ge28 11.47 9.61 13.97; Si159 7.63 8.08 17.47; Cl160 11.79 7.75 17.13; Cl161 8.89 9.18 18.64; Cl162 5.88 9.15 17.28; H163 7.29 6.84 18.21"}, "run_times": ["relaxations with the learned potential PET-MAD and D3(BJ) (158 atoms): 21 s on 8 vCPUs (AMD EPYC).", "r²SCAN+rVV10 relaxation in our DFT code, with the learned potential PET-MAD choosing the steps, 6 runs (158 to 163 atoms): 66 to 281 s each on 16 vCPUs (AMD EPYC).", "r²SCAN+rVV10 single point in our DFT code, with a search for lower electronic states, 9 runs (158 to 163 atoms): 140 to 411 s each on 16 vCPUs (AMD EPYC, Intel Xeon).", "search for the step's paths with the learned potential PET-MAD and D3(BJ) (163 atoms): 2,434 s on 16 vCPUs (AMD EPYC).", "r²SCAN+rVV10 relaxation of a molecule in our DFT code, with the learned potential PET-MAD choosing the steps (5 atoms): 15 s on 8 vCPUs (AMD EPYC).", "r²SCAN+rVV10 single point of a molecule in our DFT code, with a search for lower electronic states (5 atoms): 18 s on 8 vCPUs (AMD EPYC).", "r²SCAN+rVV10 search for saddles and their ends in our DFT code, with the learned potential PET-MAD choosing the steps (163 atoms): 1,124 s on 16 vCPUs (AMD EPYC).", "rev-vdW-DF2 single point of a molecule in our DFT code, with a search for lower electronic states (5 atoms): 12 s on 8 vCPUs (AMD EPYC).", "RPBE single point of a molecule in our DFT code, with a search for lower electronic states (5 atoms): 7 s on 8 vCPUs (AMD EPYC).", "HSE06-D3(BJ) single point of a molecule in our DFT code, with a search for lower electronic states (5 atoms): 16 s on 8 vCPUs (AMD EPYC).", "ωB97M-V single point of a molecule in our DFT code, with a search for lower electronic states (5 atoms): 86 s on 8 vCPUs (AMD EPYC).", "rev-vdW-DF2 single point in our DFT code, with a search for lower electronic states (158 atoms): 123 s on 16 vCPUs (AMD EPYC).", "RPBE single point in our DFT code, with a search for lower electronic states (158 atoms): 80 s on 16 vCPUs (AMD EPYC).", "HSE06-D3(BJ) single point in our DFT code, with a search for lower electronic states (158 atoms): 28 s on one H200.", "ωB97M-V single point in our DFT code, with a search for lower electronic states (158 atoms): 97 s on one H200.", "rev-vdW-DF2 single points on 3 structures in our DFT code, with a search for lower electronic states (163 atoms): 318 s on 16 vCPUs (AMD EPYC).", "RPBE single points on 3 structures in our DFT code, with a search for lower electronic states (163 atoms): 268 s on 16 vCPUs (AMD EPYC).", "HSE06-D3(BJ) single points on 3 structures in our DFT code, with a search for lower electronic states (163 atoms): 86 s on one H200.", "ωB97M-V single points on 3 structures in our DFT code, with a search for lower electronic states (163 atoms): 292 s on one H200.", "r²SCAN+rVV10 force constants by finite differences in our DFT code, 4 runs (158 to 163 atoms): 615 to 1,526 s each on 16 vCPUs (AMD EPYC).", "r²SCAN+rVV10 force constants by finite differences in our DFT code (5 atoms): 65 s on 8 vCPUs (AMD EPYC)."]}